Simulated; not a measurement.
{"formula": "Ba4CuGa3", "space_group": "Pmm2", "property": "relaxed structure and formation energy", "method": {"name": "r²SCAN", "program": "dft", "known_error": "On alloys and other crystals with few anions or none in our tests, it missed measured formation enthalpies by 0.05 eV per atom and volumes by 1.5% on average. Its competing phases and elements may have used any of our builds. Put on one zero, their energies agreed within 0.13 meV per atom in nine of ten, but about one magnetic run in fifty ended in another state."}, "notes": ["A learned potential took the relaxation's first steps, and DFT finished it. No distortion of lower symmetry was looked for, except any that an order of spins or orbitals brings, so the crystal may be unstable against one.", "The hull is built from a list of measured and predicted phases of these elements, in the same method. Most of those were relaxed by a learned potential and then loosely by DFT, which in a few left the potential's cell as it was.", "In our tests the cohesive energies of 22 transition metals missed by 0.4 eV per atom on average, and a compound carries its elements' errors in proportion.", "The states at the Fermi level are averaged over about 0.1 eV.", "A label such as Ba1 counts that element's sites, in the structure's order.", "The formation energy is relative to bcc Ba, fcc Cu and α-Ga.", "Our list of phases has no other structure of this formula, so none was compared."], "caution": "Some of these results are doubtful; see the notes after them.", "values": {"formation_energy_eV_per_atom": -0.341, "energy_above_hull_meV_per_atom": 42, "cohesive_energy_eV_per_atom": 2.91, "band_gap_eV": 0.0, "states_at_fermi_level_per_eV_per_atom": 0.91, "unenhanced_sommerfeld_coefficient_mJ_per_K2_per_mol_of_atoms": 2.14, "density_g_per_cm3": 5.07, "volume_Å3_per_atom": 33.68, "magnetic_order": "none", "kind_of_order_is_decided_in_this_method": false, "list_of_orders": [{"order": "parallel spins", "energy_meV_per_magnetic_atom": -2.7}, {"order": "no moments", "energy_meV_per_magnetic_atom": 0}], "dimensions_of_bonding": 3, "is_polar": true, "nearest_neighbours_Å": {"Cu–Ga": 2.41, "Ga–Ga": 2.54, "Ba–Cu": 3.32, "Ba–Ga": 3.32}, "neighbours": {"Ba1": "1 Cu at 3.38 Å, 6 Ga (2 at 3.51 and 4 at 3.70 Å) and 6 Ba (2 at 4.07 and 4 at 4.11 Å)", "Ba2": "2 Cu at 3.32 Å, 5 Ga (1 at 3.42 and 4 at 3.71 Å) and 6 Ba (2 at 3.94 and 4 at 4.21 Å)", "Ba3": "7 Ga (2 at 3.46, 1 at 3.53 and 4 at 3.68 Å) and 6 Ba (2 at 4.07 and 4 at 4.21 Å)", "Ba4": "3 Ga (1 at 3.32 and 2 at 3.34 Å), 4 Cu at 3.72 Å and 6 Ba (2 at 3.94 and 4 at 4.11 Å)", "Cu": "2 Ga at 2.41 Å (142° apart) and 7 Ba (2 at 3.32, 1 at 3.38 and 4 at 3.72 Å)", "Ga1 and Ga3": "2 Ga at 2.54 Å (128° apart) and 7 Ba at 3.32 to 3.70 Å", "Ga2": "2 Cu at 2.41 Å (142° apart) and 7 Ba (2 at 3.34, 1 at 3.53 and 4 at 3.71 Å)"}, "lowest_mixture_of_other_formulas": [{"formula": "Ba8Ga7", "space_group": "P2_13", "share_of_atoms": 0.703, "formation_energy_eV_per_atom": -0.468, "structure_is_from": "the Materials Project"}, {"formula": "BaCu", "space_group": "P6_3/mmc", "share_of_atoms": 0.156, "formation_energy_eV_per_atom": -0.039, "structure_is_from": "the Materials Project"}, {"formula": "BaCuGa", "space_group": "P2_13", "share_of_atoms": 0.141, "formation_energy_eV_per_atom": -0.341, "structure_is_from": "Alexandria"}], "energy_above_that_mixture_meV_per_atom": 42}, "structure": {"cell": {"a": 4.565, "b": 5.334, "c": 11.066}, "sites": [["Ba", "1a", 0, 0, 0], ["Ba", "1b", 0, 0.5, 0.4843], ["Ba", "1c", 0.5, 0, 0.695], ["Ba", "1d", 0.5, 0.5, 0.1939], ["Cu", "1a", 0, 0, 0.3058], ["Ga", "1b", 0, 0.5, 0.7938], ["Ga", "1c", 0.5, 0, 0.3763], ["Ga", "1d", 0.5, 0.5, 0.8937]], "relaxed_in": "r²SCAN", "before_relaxation": {"source": "a calculated one from the Alexandria database", "space_group": "Pmm2", "cell": {"a": 4.582, "b": 5.305, "c": 11.407}, "sites": [["Ba", "1a", 0, 0, 0], ["Ba", "1b", 0, 0.5, 0.4888], ["Ba", "1c", 0.5, 0, 0.6999], ["Ba", "1d", 0.5, 0.5, 0.1997], ["Cu", "1a", 0, 0, 0.3048], ["Ga", "1b", 0, 0.5, 0.795], ["Ga", "1c", 0.5, 0, 0.3858], ["Ga", "1d", 0.5, 0.5, 0.9009]]}}, "notes_on_the_results": {"notes": ["The relaxed crystal is itself among the listed phases, one from Alexandria.", "The magnetic order is undecided, since the lowest states are too close to rank with confidence. One of them has a net moment of 0.3 μB per formula unit, and the values are for another.", "No state is clearly lower than this one, of those found from seven collinear starts. The list's distances and energies, per Ba, are from rougher runs with fewer k-points, on the structure relaxed from parallel spins. With the full k-points, and relaxed only where that promised a gain, this state lies 0.1 meV per Ba above parallel spins. That is so slight that the simpler state is shown by convention."]}, "run_times": {"relaxation_and_ground_state": ["The learned potential PET-MAD, first guess at the structure, which DFT may not use (8 atoms): 12 s on 4 vCPUs (Intel Xeon).", "r²SCAN single point, 10 runs (8 atoms): from 15 s (120 k-points, light settings) to 69 s (40 k-points, spin-polarised) on 4 vCPUs (AMD EPYC), summing to 5.7 min.", "r²SCAN single point (8 atoms, 336 k-points, spin-polarised): 43 s on 16 vCPUs (AMD EPYC).", "r²SCAN relaxation (8 atoms, 144 k-points, 6 steps): 17 s on 16 vCPUs (AMD EPYC).", "r²SCAN single point with band energies (8 atoms, 168 k-points, bands at 177 k-points): 15 s on 16 vCPUs (AMD EPYC).", "Together these used 43 vCPU-minutes."]}}